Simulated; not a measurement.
{"formula": "Sc4Zr3O12", "space_group": "P1", "property": "large polarons", "method": {"name": "r²SCAN, by Fröhlich's model and Feynman's solution of it, from the band masses, the Born charges and the vibrations at Γ", "program": "dft", "known_error": "In our tests on six simple semiconductors and halides, the electrons' coupling lay within 20% of the value that follows from measurements in five (listed by Devreese, arXiv:cond-mat/0004497) and was half of it in CuCl (whose measured phonon we took from memory), and holes, edges of d or f bands and compounds of Pb, Bi or Po weren't tested."}, "notes": ["Masses are in electron masses, at the polar phonons' energy from each band edge, and α is the Fröhlich coupling. The model leaves out short-range forces, which can trap a carrier whatever its α.", "Here k is in the reciprocal vectors of the cell that is given.", "The remaining notes are on the crystal's structure and ground state.", "The gap in r²SCAN is typically 20 to 30% too narrow, by our tests."], "caution": "Some of these results are doubtful; see the notes after them.", "values": {"electron_frohlich_coupling": 5.34, "electron_polaron_binding_meV": 442, "electron_polaron_mass_m_e": null, "hole_frohlich_coupling": null, "hole_polaron_binding_meV": null, "hole_polaron_mass_m_e": null, "mean_longitudinal_polar_phonon_meV": 76}, "structure": {"cell": {"a": 6.148, "b": 6.172, "c": 12.327, "alpha": 99.58, "beta": 99.46, "gamma": 99.53}, "sites": [["Sc", "1a", 0, 0, 0], ["Sc", "1a", -0.0036, 1.0004, 0.4964], ["Sc", "1a", 0.2786, 0.214, 0.3143], ["Sc", "1a", 0.4565, 0.7519, 0.9606], ["Sc", "1a", 0.5304, 0.2878, 0.0876], ["Sc", "1a", 0.5275, 0.2788, 0.5841], ["Sc", "1a", 0.7449, 0.9214, 0.7268], ["Sc", "1a", 0.816, 0.4629, 0.3524], ["Zr", "1a", 0.1322, 0.5998, 0.6533], ["Zr", "1a", 0.1349, 0.6007, 0.1558], ["Zr", "1a", 0.2754, 0.2128, 0.8136], ["Zr", "1a", 0.4465, 0.7428, 0.4632], ["Zr", "1a", 0.7478, 0.9195, 0.2256], ["Zr", "1a", 0.8236, 0.4719, 0.8517], ["O", "1a", 0.0364, 0.6647, 0.9961], ["O", "1a", 0.0547, 0.667, 0.4943], ["O", "1a", 0.0765, 0.9292, 0.2027], ["O", "1a", 0.08, 0.9204, 0.7092], ["O", "1a", 0.1988, 0.286, 0.1084], ["O", "1a", 0.1977, 0.2773, 0.617], ["O", "1a", 0.2158, 0.5406, 0.8192], ["O", "1a", 0.2352, 0.5471, 0.3163], ["O", "1a", 0.3167, 0.0249, 0.4445], ["O", "1a", 0.3166, 0.0271, 0.9418], ["O", "1a", 0.4545, 0.7101, 0.1262], ["O", "1a", 0.4558, 0.7009, 0.6283], ["O", "1a", 0.5606, 0.1808, 0.2462], ["O", "1a", 0.5592, 0.1841, 0.7476], ["O", "1a", 0.559, 0.4283, 0.4488], ["O", "1a", 0.5593, 0.4272, 0.9443], ["O", "1a", 0.707, 0.7851, 0.3674], ["O", "1a", 0.7129, 0.7837, 0.8648], ["O", "1a", 0.7196, 0.0301, 0.0673], ["O", "1a", 0.7156, 0.0203, 0.5669], ["O", "1a", 0.811, 0.5082, 0.6855], ["O", "1a", 0.81, 0.5276, 0.1884], ["O", "1a", 0.9563, 0.1883, 0.8686], ["O", "1a", 0.957, 0.1844, 0.3671]], "relaxed_in": "r²SCAN", "starting_structure": "a calculated one from the Materials Project"}, "ground_state": {"method": "r²SCAN", "program": "dft", "energy_above_hull_meV_per_atom": 20, "magnetic_order": "none"}, "notes_on_the_results": {"notes": ["ε∞ is 4.61 and ε₀ is 24.9, and 1/ε∞ − 1/ε₀, as a mean over directions, is 0.177. The longitudinal polar modes that screen most lie between 46 and 92 meV.", "Electrons, at the zone-boundary point k = (0.5, −0.5, 0): the conductivity mass is 4.2, and α uses ⟨√m⟩² = 4.9. Summed over the polar modes, α is 5.34, and with a mean phonon of 76 meV the length √(ħ/2mω) is 3.2 Å. The polaron is bound by 442 meV, and its mass is 23. With the band's anisotropy, the coupling is taken to add to the polaron's mass as α = 5.65 would in a round band. The polaron's mass counts as no value, since at so strong a coupling it rises steeply with any error in α, and the carrier may trap itself. Another valley at a point near k = (0.15, 0.06, −0.45), 0.10 eV further from the gap, is left out.", "Holes, at a point near k = (0.33, −0.24, 0.19): the conductivity mass is 4.3, and α uses ⟨√m⟩² = 6.6. Summed over the polar modes, α is 6.19, and with a mean phonon of 76 meV the length √(ħ/2mω) is 2.7 Å. The polaron is bound by 532 meV, and its mass is 140. With the band's anisotropy, the coupling is taken to add to the polaron's mass as α = 8.03 would in a round band. By direction and band, the masses run from about 2.2 to 18 or more, so one mass stands for them only roughly. The polaron's binding and mass are unsure, since so strongly coupled a carrier may well trap itself and hop, which a large polaron's model doesn't describe. None of these numbers for the holes counts as a value, since in r²SCAN another valley at a point near k = (−0.46, 0.34, 0.52), or a flat stretch of the band, lies within 0.05 eV of their edge, and the model leaves that out."]}, "run_times": {"this_property": ["r²SCAN DFPT Γ-point phonons, permittivity and Born charges with their ground state (38 atoms, 24 k-points, further k-points of its own for the field's response): 4.7 min on 16 vCPUs (Intel Xeon).", "r²SCAN single point with band energies, 8 runs (38 atoms, 24 k-points): from 10 s (bands at 1 k-point) to 4.8 min (bands at 393 k-points) on 16 vCPUs, summing to 9.8 min.", "Together these used 3.9 vCPU-hours."]}}